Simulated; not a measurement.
{"formula": "ThBr3Cl", "space_group": "C2/m", "property": "orbital make-up of the electronic states", "method": {"name": "r²SCAN+rVV10, with Löwdin's projections of the states", "program": "our DFT code", "known_error": "In our tests on 61 crystals, our DFT code and VASP agreed within 0.05 eV on a centre and 1 point on a share nine times in ten, but another choice of orbitals often changes a share by 10 to 60% of itself, and typically moves a centre by 0.1 eV, or by 0.3 for an early metal's d and 0.7 for a metal's p."}, "notes": ["Our DFT code projects the states on free atoms' orbitals, made orthogonal by Löwdin's method, and our own script averages over energy, so counts and shares are approximate.", "A shell's centre is the mean energy of the middle 80% of its filled states, over all its element's atoms, and its marks are the means around their 10% and 90% points. Its count includes its share of the bonds, so a formally empty shell has one too.", "Energies are from the valence-band top, and states are counted down to −12 eV, or −17 for Th 6d, Br 4p and Cl 3p. A shell may have gaps between its marks, so its centre is a mean and needn't be a level. Weight in a distant band can pull a mark far out, and the centre too.", "The shares of the highest filled and the lowest empty state are means over any states that are degenerate with them. Those within 0.3 eV can differ, since a flatter band nearby can outweigh that state.", "In reality the 5f states of Th are much changed by spin–orbit coupling and by correlation, which are left out, so their figures are only a rough guide.", "The rest of the states lies in shells that aren't named, such as most elements' outer s, or in no orbital, as between the atoms. Most metals' empty p shells aren't projected on, so their neighbours' counts and shares take in part of that weight.", "The d shell of Th is wide enough to take in part of the neighbours' states, so its weight in the filled states can be too high.", "The f shell of Th is empty in the free atom, so its count is mixed in from other states, and its weight in the filled states depends much on the projection.", "r²SCAN puts the empty f levels of Th too low, so their share of the lowest empty states can be too high.", "These states are calculated without spin–orbit coupling, which would split Br 4p, Th 5f and Th 6d.", "The remaining notes are on the crystal's structure and ground state.", "The gap of a halide in r²SCAN+rVV10 is typically 25 to 35% too narrow, by our tests."], "caution": "The crystal's structure or ground state is in some doubt; see the notes after the results.", "structure": {"cell": {"a": 11.521, "b": 8.921, "c": 6.443, "beta": 106.78}, "sites": [["Th", "4i", 0.1962, 0, 0.4321], ["Br", "4i", 0.075, 0, 0.7845], ["Br", "8j", 0.1426, 0.2994, 0.2454], ["Cl", "4i", 0.3643, 0, 0.2481]], "relaxed_in": "r²SCAN+rVV10", "starting_structure": "a calculated one, made by putting other elements into a structure from the Materials Project or the Crystallography Open Database and relaxing it with the learned potential PET-OMat"}, "values": {"filled_shells": {"Th 6d": {"electrons_per_atom": 2.1, "centre_eV": null, "lower_mark_eV": null, "upper_mark_eV": -1.3}, "Th 5f": {"electrons_per_atom": 0.6, "centre_eV": -1.3, "lower_mark_eV": -2.4, "upper_mark_eV": -0.6}, "Br 4p": {"electrons_per_atom": 5.2, "centre_eV": -1.69, "lower_mark_eV": -3.1, "upper_mark_eV": -0.6}, "Cl 3p": {"electrons_per_atom": 5.3, "centre_eV": -1.49, "lower_mark_eV": -2.7, "upper_mark_eV": -0.6}}, "shares_within_0.3_eV_of_the_valence_band_top_percent": {"Br 4p": 73, "Cl 3p": 25, "Th 5f": 1, "the rest": 1}, "shares_within_0.3_eV_of_the_conduction_band_bottom_percent": {"Th 5f": 82, "Th 6d": 13, "Br 4p": 2, "the rest": 3}, "shares_of_the_highest_filled_state_percent": {"Br 4p": 69, "Cl 3p": 31}, "shares_of_the_lowest_empty_state_percent": {"Th 6d": 50, "Th 5f": 35, "Br 4p": 4, "the rest": 11}}, "ground_state": {"method": "r²SCAN+rVV10", "program": "our DFT code", "energy_above_hull_meV_per_atom": 46, "magnetic_order": "none"}, "notes_on_the_results": {"notes": ["Part of Th 6d lies far down, among the s bands, which pull its lower mark down to −13.7 eV, and can pull its centre too, which comes out at −3.65 eV, so neither is given as a value.", "The remaining notes are on the crystal's structure and ground state.", "The crystal's relaxation moved far from the starting structure."]}, "run_times": {"this_property": ["Our DFT code, r²SCAN+rVV10 single point with density of states (10 atoms, 4×4×4 k-mesh, 576-point k-mesh for the density of states): 26 s on 16 vCPUs (Intel Xeon)."]}}